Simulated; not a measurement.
{"formula": "TbNiGe", "space_group": "Pnma", "property": "plasma frequency and Fermi velocity", "method": {"name": "r²SCAN", "program": "Our DFT code and BoltzTraP2 26.3.1", "known_error": "In our tests on 28 metals, its plasma frequencies missed the measured ones by 13% in the median and were mostly too high, most of all in the magnets Fe and FeSn, at 1.7 and 2.6 times the measured."}, "notes": ["BoltzTraP2 interpolated the bands from 2896 irreducible k-points. The sums over the Fermi surface are at 300 K, without spin–orbit coupling. The plasma frequency is Drude's, unscreened. All electrons are taken to have one mean free path λ, which isn't calculated. Correlations that make electrons heavier are left out.", "The remaining notes are on the crystal's structure and ground state.", "Tb is calculated as trivalent, with its 4f electrons held in the core, so their moment and levels are left out. Its PAW file is pslibrary's, regenerated with an added f projector that was set by agreement with VASP."], "caution": "The crystal's structure or ground state is in some doubt; see the notes after the results.", "structure": {"cell": {"a": 6.956, "b": 4.219, "c": 7.232}, "sites": [["Tb", "4c", 0.0089, 0.25, 0.207], ["Ni", "4c", 0.3088, 0.25, 0.9188], ["Ge", "4c", 0.197, 0.25, 0.589]], "relaxed_in": "r²SCAN", "starting_structure": "a calculated one from the Materials Project"}, "values": {"plasma_frequency_eV": 3.46, "rms_fermi_velocity_1e5_m_per_s": 3.69, "resistivity_times_mean_free_path_1e-16_ohm_m2": 16.1, "lowest_plasma_frequency_eV": 3.03, "highest_plasma_frequency_eV": 4.13, "resistivity_times_mean_free_path_along_best_axis_1e-16_ohm_m2": 10.9, "resistivity_times_mean_free_path_along_worst_axis_1e-16_ohm_m2": 21.9}, "ground_state": {"method": "r²SCAN", "program": "our DFT code", "energy_above_hull_meV_per_atom": 0, "magnetic_order_without_4f_moments": "none"}, "notes_on_the_results": {"notes": ["The plasma frequency is 4.13 eV along b, 3.10 along c and 3.03 along a, with a root mean square of 3.46. On their own k-mesh, these sums have 0.59 states per eV and atom at the Fermi level.", "The resistivity times λ is 10.9 × 10⁻¹⁶ Ω m² along b, 20.6 along a and 21.9 along c, with a harmonic mean of 16.1.", "The remaining notes are on the crystal's structure and ground state.", "Learned potentials relaxed some other structures of this formula and put them higher, and DFT didn't calculate them, so one may still be lower."]}, "run_times": {"this_property": ["Our DFT code, r²SCAN single point with band energies, 11 runs (12 atoms, 224 k-points): from 11 s (bands at 72 k-points) to 50 s (bands at 1,127 k-points) on 16 vCPUs (AMD EPYC), summing to 5.1 min.", "BoltzTraP2, band interpolation and Boltzmann transport, 5 runs (12 atoms, 6 bands): from 2 s (72 irreducible k-points) to 53 s (2,896 irreducible k-points) on 4 vCPUs (AMD EPYC), summing to 69 s.", "Together these used 86 vCPU-minutes."]}}